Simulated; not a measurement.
{"formula": "CuBC4N4", "space_group": "P-43m", "property": "infrared spectrum", "method": {"name": "r²SCAN, from the harmonic vibrations at Γ and the Born charges", "program": "dft", "known_error": "In our tests of r²SCAN on 200 measured infrared and Raman lines of 41 crystals, half of the frequencies were within 1.6% and nine in ten within 7%, soft ones worst, but no intensity was compared with a measurement."}, "notes": ["By symmetry, the optical modes are 2A1 + 2E, seen in Raman spectra alone; 5T2, seen in both Raman and infrared spectra; and 2T1, seen in neither.", "Only a few kinds of bond are examined in naming a mode's motion, so it may also stretch others.", "The lines are at their harmonic, transverse frequencies. Stability away from Γ wasn't calculated. Intensities are areas, averaged over directions and for a mole of the formula as it's written. A relative one has the largest as 100, and is null where symmetry forbids the line. Only the main shares of the kinetic energy are given.", "The remaining notes are on the crystal's structure and ground state.", "The gap in r²SCAN is typically 20 to 30% too narrow, by our tests."], "structure": {"cell": {"a": 5.385}, "sites": [["Cu", "1a", 0, 0, 0], ["B", "1b", 0.5, 0.5, 0.5], ["C", "4e", 0.3303, 0.3303, 0.3303], ["N", "4e", 0.2067, 0.2067, 0.2067]], "relaxed_in": "r²SCAN", "starting_structure": "a measured one from the Crystallography Open Database"}, "values": {"infrared_active_lines": 5, "strongest_line_cm-1": 2286, "its_intensity_km_per_mol": 705, "total_intensity_km_per_mol": 1257, "highest_polar_longitudinal_frequency_cm-1": 2291, "lines": [{"frequency_cm-1": 83, "symmetry": "T1", "relative_intensity": null, "raman_active": false, "kinetic_energy": "N 71%, C 29%", "motion": "turns BC₄N₄ groups"}, {"frequency_cm-1": 179, "symmetry": "T2", "relative_intensity": 0, "raman_active": true, "kinetic_energy": "Cu 58%, N 31%"}, {"frequency_cm-1": 223, "symmetry": "E", "relative_intensity": null, "raman_active": true, "kinetic_energy": "N 89%", "motion": "bends BC₄N₄ groups"}, {"frequency_cm-1": 309, "symmetry": "T2", "relative_intensity": 12, "raman_active": true, "kinetic_energy": "N 58%, C 23%", "motion": "bends BC₄N₄ groups"}, {"frequency_cm-1": 339, "symmetry": "T1", "relative_intensity": null, "raman_active": false, "kinetic_energy": "C 71%, N 29%", "motion": "bends BC₄N₄ groups"}, {"frequency_cm-1": 513, "symmetry": "T2", "relative_intensity": 1, "raman_active": true, "kinetic_energy": "C 73%, N 25%", "motion": "bends BC₄N₄ groups"}, {"frequency_cm-1": 527, "symmetry": "E", "relative_intensity": null, "raman_active": true, "kinetic_energy": "C 89%", "motion": "bends BC₄N₄ groups"}, {"frequency_cm-1": 595, "symmetry": "A1", "relative_intensity": null, "raman_active": true, "kinetic_energy": "N 58%, C 42%", "motion": "stretches B–C symmetrically"}, {"frequency_cm-1": 955, "symmetry": "T2", "relative_intensity": 65, "raman_active": true, "kinetic_energy": "B 78%", "motion": "stretches B–C antisymmetrically"}, {"frequency_cm-1": 2286, "symmetry": "T2", "relative_intensity": 100, "raman_active": true, "kinetic_energy": "C 58%, N 42%", "motion": "stretches C–N"}, {"frequency_cm-1": 2315, "symmetry": "A1", "relative_intensity": null, "raman_active": true, "kinetic_energy": "C 58%, N 42%", "motion": "stretches C–N"}]}, "ground_state": {"method": "r²SCAN", "program": "dft", "energy_above_hull_meV_per_atom": 492, "magnetic_order": "none"}, "notes_on_the_results": {"notes": ["The Born charges, as means over directions and each element's atoms, are −0.11 for Cu, 1.49 for B, −0.48 for C and 0.14 for N. A line's dipole needn't follow from the mean Born charges, since their principal values run from −1.13 to −0.16 for C and from −0.22 to 0.85 for N. A flat surface's strongest phonon polariton, at which the permittivity is −1, lies at 2290 cm⁻¹."]}, "run_times": {"this_property": ["r²SCAN DFPT Γ-point phonons, permittivity and Born charges with their ground state (10 atoms, 54 k-points, further k-points of its own for the field's response): 51 s on 4 vCPUs (AMD EPYC)."]}}